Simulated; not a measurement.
{"formula": "Rh3In", "space_group": "I4/mmm", "property": "relaxed structure and formation energy", "method": {"name": "r²SCAN", "program": "dft", "known_error": "On alloys and other crystals with few anions or none in our tests, it missed measured formation enthalpies by 0.05 eV per atom and volumes by 1.5% on average. Its competing phases and elements may have used any of our builds. Put on one zero, their energies agreed within 0.13 meV per atom in nine of ten, but about one magnetic run in fifty ended in another state."}, "notes": ["A learned potential took the relaxation's first steps, and DFT finished it. No distortion of lower symmetry was looked for, except any that an order of spins or orbitals brings, so the crystal may be unstable against one.", "The hull is built from a list of measured and predicted phases of these elements, in the same method. Most of those were relaxed by a learned potential and then loosely by DFT, which in a few left the potential's cell as it was.", "In our tests the cohesive energies of 22 transition metals missed by 0.4 eV per atom on average, and a compound carries its elements' errors in proportion.", "The states at the Fermi level are averaged over about 0.1 eV.", "A label such as Rh1 counts that element's sites, in the structure's order.", "The formation energy is relative to fcc Rh and tetragonal In."], "caution": "Some of these results are doubtful; see the notes after them.", "values": {"formation_energy_eV_per_atom": -0.214, "energy_above_hull_meV_per_atom": 44, "cohesive_energy_eV_per_atom": 4.89, "band_gap_eV": 0.0, "states_at_fermi_level_per_eV_per_atom": 0.79, "unenhanced_sommerfeld_coefficient_mJ_per_K2_per_mol_of_atoms": 1.87, "density_g_per_cm3": 11.67, "volume_Å3_per_atom": 15.06, "magnetic_order": "none", "dimensions_of_bonding": 3, "is_polar": false, "nearest_neighbours_Å": {"Rh–In": 2.76, "Rh–Rh": 2.76}, "neighbours": {"Rh1": "8 Rh at 2.76 Å and 4 In at 2.80 Å [cuboctahedron]", "Rh2": "8 Rh (4 at 2.76 and 4 at 2.80 Å) and 4 In at 2.76 Å [cuboctahedron]", "In": "12 Rh (8 at 2.76 and 4 at 2.80 Å) [cuboctahedron]"}, "shortest_distances_of_other_pairs_Å": {"In–In": 3.96}, "lowest_mixture_of_other_formulas": [{"formula": "RhIn", "space_group": "Pm-3m", "share_of_atoms": 0.5, "formation_energy_eV_per_atom": -0.515, "structure_is_from": "the Materials Project"}, {"formula": "Rh", "share_of_atoms": 0.5}], "energy_above_that_mixture_meV_per_atom": 44}, "structure": {"cell": {"a": 3.956, "c": 7.7}, "sites": [["Rh", "2a", 0, 0, 0], ["Rh", "4d", 0, 0.5, 0.25], ["In", "2b", 0, 0, 0.5]], "relaxed_in": "r²SCAN", "before_relaxation": {"source": "a calculated one from the Alexandria database", "space_group": "I4/mmm", "cell": {"a": 3.993, "c": 7.789}, "sites": [["Rh", "2a", 0, 0, 0], ["Rh", "4d", 0, 0.5, 0.25], ["In", "2b", 0, 0, 0.5]]}}, "notes_on_the_results": {"notes": ["Learned potentials relaxed some other structures of this formula and put them higher, and DFT didn't calculate them, so one may still be lower. The nearest is in space group P6_3/mmc, and is estimated to lie about 20 meV per atom higher.", "The relaxed crystal is itself among the listed phases, one built by analogy with a form of Rh₃Ga.", "No lower state came from starting with parallel or opposed spins."]}, "run_times": {"relaxation_and_ground_state": ["The learned potential PET-MAD, first guess at the structure, which DFT may not use (4 atoms): 14 s on 4 vCPUs (AMD EPYC).", "r²SCAN single point, 10 runs: from 5 s (4 atoms, 600 k-points, light settings) to 12 s (8 atoms, 300 k-points, spin-polarised, light settings) on 4 vCPUs (AMD EPYC), summing to 85 s.", "r²SCAN relaxation (4 atoms, 600 k-points, 6 steps): 8 s on 4 vCPUs (AMD EPYC).", "r²SCAN relaxation (4 atoms, 3,456 k-points, 5 steps): 6 s on 16 vCPUs (AMD EPYC).", "r²SCAN single point with band energies (4 atoms, 800 k-points, bands at 301 k-points): 11 s on 4 vCPUs (AMD EPYC).", "Together these used 9.5 vCPU-minutes."]}}